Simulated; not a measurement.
{"formula": "BiScSe3", "space_group": "P2_1/m", "property": "orbital make-up of the electronic states", "method": {"name": "r²SCAN+rVV10, with Löwdin's projections of the states", "program": "our DFT code", "known_error": "In our tests on 61 crystals, our DFT code and VASP agreed within 0.05 eV on a centre and 1 point on a share nine times in ten, but another choice of orbitals often changes a share by 10 to 60% of itself, and typically moves a centre by 0.1 eV, or by 0.3 for an early metal's d and 0.7 for a metal's p."}, "notes": ["Our DFT code projects the states on free atoms' orbitals, made orthogonal by Löwdin's method, and our own script averages over energy, so counts and shares are approximate.", "A shell's centre is the mean energy of the middle 80% of its filled states, over all its element's atoms, and its marks are the means around their 10% and 90% points. Its count includes its share of the bonds, so a formally empty shell has one too.", "Energies are from the valence-band top, and states are counted down to −17 eV. A shell may have gaps between its marks, so its centre is a mean and needn't be a level. Weight in a distant band can pull a mark far out, and the centre too.", "The shares of the highest filled and the lowest empty state are means over any states that are degenerate with them. Those within 0.3 eV can differ, since a flatter band nearby can outweigh that state.", "The rest of the states lies in shells that aren't named, such as most elements' outer s, or in no orbital, as between the atoms. Most metals' empty p shells aren't projected on, so their neighbours' counts and shares take in part of that weight.", "The d shell of Sc is wide enough to take in part of the neighbours' states, so its weight in the filled states can be too high.", "These states are calculated without spin–orbit coupling, which would split Bi 6p and Se 4p.", "The remaining notes are on the crystal's structure and ground state.", "Without spin–orbit coupling, the gap in r²SCAN+rVV10 of a compound of Pb, Bi or Po can be far wider than the real one, as it is in PbTe and Bi₂Te₃.", "With spin–orbit coupling a gap in r²SCAN+rVV10 is usually too narrow, so it needn't be nearer the real one than the gap without."], "values": {"filled_shells": {"Bi 6s": {"electrons_per_atom": 2.0, "centre_eV": -10.33, "lower_mark_eV": -13.7, "upper_mark_eV": -3.6}, "Bi 6p": {"electrons_per_atom": 2.3, "centre_eV": null, "lower_mark_eV": null, "upper_mark_eV": -1.9}, "Sc 3d": {"electrons_per_atom": 1.6, "centre_eV": null, "lower_mark_eV": null, "upper_mark_eV": -1.1}, "Se 4p": {"electrons_per_atom": 4.6, "centre_eV": -2.29, "lower_mark_eV": -4.2, "upper_mark_eV": -0.9}}, "shares_within_0.3_eV_of_the_valence_band_top_percent": {"Se 4p": 85, "Bi 6s": 9, "Sc 3d": 3, "Bi 6p": 2, "the rest": 2}, "shares_within_0.3_eV_of_the_conduction_band_bottom_percent": {"Sc 3d": 53, "Bi 6p": 28, "Se 4p": 11, "the rest": 7}, "shares_of_the_highest_filled_state_percent": {"Se 4p": 87, "Bi 6s": 10, "Sc 3d": 2, "the rest": 1}, "shares_of_the_lowest_empty_state_percent": {"Sc 3d": 52, "Bi 6p": 31, "Se 4p": 10, "the rest": 7}}, "structure": {"cell": {"a": 6.721, "b": 3.975, "c": 10.413, "beta": 100.11}, "sites": [["Bi", "2e", 0.151, 0.25, 0.1485], ["Sc", "2e", 0.2655, 0.25, 0.5149], ["Se", "2e", 0.5363, 0.25, 0.3466], ["Se", "2e", 0.7365, 0.25, 1.0141], ["Se", "2e", 0.9466, 0.25, 0.6388]], "relaxed_in": "r²SCAN+rVV10", "starting_structure": "a calculated one from the Alexandria database"}, "ground_state": {"method": "r²SCAN+rVV10", "program": "our DFT code", "energy_above_hull_meV_per_atom": 35, "magnetic_order": "none"}, "notes_on_the_results": {"notes": ["Part of Bi 6p lies far down, among the s bands, which pull its lower mark down to −11.1 eV, and can pull its centre too, which comes out at −4.11 eV, so neither is given as a value.", "Part of Sc 3d lies far down, among the s bands, which pull its lower mark down to −8.5 eV, and can pull its centre too, which comes out at −2.49 eV, so neither is given as a value."]}, "run_times": {"this_property": ["Our DFT code, r²SCAN+rVV10 single point with density of states (10 atoms, 84 k-points, 756-point k-mesh for the density of states): 42 s on 16 vCPUs (Intel Xeon)."]}}